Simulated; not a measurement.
{"formula": "BaMg2", "space_group": "P6_3/mmc", "property": "vacancy", "of": {"defect": "Ba vacancy", "charge": 0}, "method": {"name": "r²SCAN supercell, relaxed in a fixed cell", "program": "dft", "known_error": "In 25 pure metals the vacancy's energy was 0.3 eV from the measured one on average and up to 1.1 eV off; no alloy or metallic compound was checked, and of magnetic compounds only two oxides, whose O vacancies were 0.3 and 0.9 eV too high."}, "notes": ["It is in a supercell of 48 atoms that repeats every 10.5 Å.", "Its cell was run without spin, so no moment was looked for.", "In the compound the chemical potential of Ba is at most its element's, and wherever it is lower, the vacancy costs less by as much."], "caution": "Some of these results are doubtful; see the notes after them.", "values": {"formation_energy_with_its_atom_put_in_its_element_eV": 1.57, "the_same_with_no_atom_moved_eV": 1.72, "element_as": "bcc Ba (space group Im-3m)", "change_of_net_moment_muB": null}, "structure": {"cell": {"a": 6.679, "c": 10.549}, "sites": [["Ba", "4f", "1/3", "2/3", 0.0557], ["Mg", "2a", 0, 0, 0], ["Mg", "6h", 0.8402, 0.6804, 0.25]], "relaxed_in": "r²SCAN", "starting_structure": "a measured one from the Crystallography Open Database"}, "ground_state": {"method": "r²SCAN", "program": "dft", "energy_above_hull_meV_per_atom": 0, "magnetic_order": "none"}, "notes_on_the_results": {"notes": ["The energy with no atom moved is rough, since it adds the gain by relaxing as found on the relaxation's coarser k-points.", "Relaxing moves the nearest atoms: 12 Mg by 0.06 Å outwards; 4 Ba by 0.27 Å inwards on average.", "The final run's finer k-points raised the vacancy's energy by 0.13 eV, which is included. A learned potential (PET-OMat) gave DFT its first guess, and found no other low minimum by pushing the atoms around this vacancy. From the undistorted crystal, DFT reached the same energy.", "The remaining notes are on the crystal's structure and ground state.", "Learned potentials relaxed some other structures of this formula and put them higher, and DFT didn't calculate them, so one may still be lower."]}, "run_times": {"this_property": ["The learned potential PET-OMat, relaxations of a supercell with a vacancy (47 atoms, 1 defect position): 40 s on 16 vCPUs (AMD EPYC).", "r²SCAN relaxation in a fixed cell, 3 runs (12 k-points): from 16 s (47 atoms, 4 steps) to 42 s (47 atoms, 5 steps) on 16 vCPUs, summing to 79 s.", "r²SCAN single point, 3 runs: from 9 s (47 atoms, 12 k-points) to 99 s (47 atoms, 150 k-points) on 16 vCPUs, summing to 2.0 min.", "r²SCAN single point (12 atoms, 48 k-points): 7 s on 4 vCPUs (Intel Xeon).", "Together these used 64 vCPU-minutes.", "Its runs, timed or not, include those on the perfect crystal, but not any shared ones behind its element's energy."]}}